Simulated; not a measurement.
{"title": "AsH₃(g) + H* → AsH₂* + H₂(g), at a surface Ge atom next to Si on H-covered Si(001)-2×1", "sort": "exchange with a surface group", "process": "epitaxy on Si from the vapour, or its doping, pretreatment or contamination", "equation": "AsH₃(g) + H* → AsH₂* + H₂(g)", "surface": "H-covered Si(001)-2×1: rows of dimers, eight to a cell. Each dangling bond bears H. The site is the two atoms of one dimer (Ge and Si), which each bear H. The step takes place at the first of those two atoms. In the equation, * marks a group on the surface.", "molecules": ["arsine"], "series": [{"series": "exchange with a surface group, as the reaction changes (crystal: Si; face: (001)-2×1; cover of the other sites: H; at a surface Ge atom next to Si)", "what_changes": "the reaction", "here": "AsH₃(g) + H* → AsH₂* + H₂(g)"}, {"series": "exchange with a surface group, as the site's atoms change (reaction: AsH₃(g) + H* → AsH₂* + H₂(g); crystal: Si; face: (001)-2×1; cover of the other sites: H)", "what_changes": "the site's atoms", "here": "at a surface Ge atom next to Si"}], "method": {"slab": "The slab has 7 atomic layers, and was built at the bulk's r²SCAN+rVV10 lattice constants. Its lowest two layers are held, as is the underside's ending of H. The top's reconstruction and cover were chosen, and weren't tested against others. For this record DFT relaxed all but the 64 held atoms of the slab's 160 (GeSi₁₁₁H₄₈), in a periodic cell of 15.37 by 15.37 Å at 90° (2.36 nm²) that is 27.5 Å high.", "dft": "Plane-wave PAW DFT in our DFT code, with a cutoff of 510 eV (around which the plane waves fade out), the single k-point (0.25, 0.25), Gaussian smearing of 0.02 eV and a dipole correction. Each gas is one molecule in a box, at the same cutoff. Structures were converged on r²SCAN+rVV10's own forces, to 0.03 eV/Å unless a doubt says otherwise, by our optimiser, in which a learned potential only chooses the next point. Each energy is then a single point with a search for lower electronic states, magnetic ones included. The values in HSE06-D3(BJ), rev-vdW-DF2, RPBE and ωB97M-V are such single points on r²SCAN+rVV10's structures, and not those methods' own minima or saddles. RPBE has no dispersion term, so can put a state that dispersion binds, as it does a large adsorbed molecule, far too high.", "search": "Paths were searched with the potential PET-MAD (PET-MAD-S 1.6, learned from r²SCAN without spin), with D3(BJ) added. From 1 choice of reacting atoms it relaxed 112 poses with the bonds half made, tried to climb from 22 of them to saddles, and drove the bonds from 10 other starts, and found 27 paths, repeats included. 5 of the lowest paths were then tried in DFT. The record gives one that runs downhill from the gas if there is one, and otherwise the lowest, preferring those without side reactions. Each saddle has a negative curvature in DFT, and was followed down on both sides. A lower path, or another reaction altogether, may exist. Any barrier between the gas and the path's start wasn't searched for in DFT.", "clusters": "A value “on a cluster” is the slab's in ωB97M-V, plus the named method's less ωB97M-V's on H13AsGeSi3, which is cut from each structure around the reacting atoms, with H on its 8 cut bonds. A gas is its own cluster. Those runs are our DFT code's, all-electron and scalar-relativistic, with the functionals in x2c-TZVPPall with added diffuse functions, and with no counterpoise correction. CCSD(T) is on restricted Hartree–Fock orbitals, with a frozen core and frozen natural orbitals, in x2c-TZVPPall, and MP2 adds the step to x2c-QZVPPall with diffuse functions, without extrapolating. Whatever the cluster leaves out, such as most of a molecule's binding by dispersion, stays the hybrid's. As a test of the cut, the change from r²SCAN+rVV10 to ωB97M-V in the barrier differs by 0.08 eV between cluster and slab, or 4% of that value.", "zero_point_terms": "They are harmonic, from the vibrations of 10 atoms at and around the reacting bonds, with all the others held. Each is for r²SCAN+rVV10's own states, and needn't suit a method whose value is between others.", "warnings": "The optimiser's points go through the program's interface for dynamics, which can warn of a trajectory's energy whenever the search jumps to an unrelated structure. A real change of electronic state at a given structure shows against its single point, and is then listed as a doubt."}, "known_errors": ["This sort of step hasn't been checked against measurements. Where 17 of our saddles' energies from the gas were set against experiments, mostly for small molecules on silicon and metals, r²SCAN+rVV10 was off by 0.38 eV on average (70% of their mean size), and too low in 16. On the same structures the error was 0.30 eV (55%) in rev-vdW-DF2, 0.28 eV (51%) in RPBE.", "In 94 random steps of this kind, a second search with two to four times the tries found a path more than 0.1 eV lower, or one with no barrier, in 6, where barriers averaged 1.0 eV. Six slower ones hadn't ended, and neither search can find a mechanism that wasn't among its routes.", "On our structures, mostly of non-metals, VASP's single points repeated 133 of r²SCAN+rVV10's barriers to 0.008 eV on average (1% of their mean size), and 159 reaction energies to 0.012 eV (1%). A finer k-mesh moved such values by under 0.01 eV on average (under 1%), and by 0.17 eV at most.", "Energies are electronic ones, extrapolated to no smearing, with no zero-point, thermal or entropy terms and no spin–orbit coupling. They hold for this slab and coverage, and the slab's size wasn't varied for this case."], "reacting_bonds": {"site_and_mechanism": "the two bonds swap partners", "bonds_to_form": ["As161–Ge11", "H162–H159"], "bonds_to_break": ["As161–H162", "Ge11–H159"]}, "outcome": "One saddle was found on the path.", "values": [{"quantity": "barrier", "definition": "The energy of the saddle less that of the path's start.", "eV": {"r²SCAN+rVV10": 1.87, "CCSD(T) on a cluster": 2.27, "HSE06-D3(BJ)": 1.95, "rev-vdW-DF2": 1.66, "RPBE": 1.71, "ωB97M-V": 2.36}, "agreement": "The slab's 4 methods with dispersion span 0.70 eV, or 37% of r²SCAN+rVV10's value.", "zero_point_term_to_add_eV": {"r²SCAN+rVV10": -0.06}}, {"quantity": "saddle's energy from the gas", "definition": "The energy of the saddle less that of the reactants apart. It's negative where the saddle lies below the gas's level.", "eV": {"r²SCAN+rVV10": 1.69, "CCSD(T) on a cluster": 2.03, "HSE06-D3(BJ)": 1.66, "rev-vdW-DF2": 1.48, "RPBE": 1.87, "ωB97M-V": 2.12}, "agreement": "The slab's 4 methods with dispersion agree on the sign, and span 0.64 eV, or 38% of r²SCAN+rVV10's value. RPBE, without dispersion, has the same sign as r²SCAN+rVV10.", "zero_point_term_to_add_eV": {"r²SCAN+rVV10": -0.03}}, {"quantity": "reverse barrier", "definition": "The energy of the saddle less that of the path's end.", "eV": {"r²SCAN+rVV10": 2.2, "CCSD(T) on a cluster": 2.55, "HSE06-D3(BJ)": 2.32, "rev-vdW-DF2": 2.06, "RPBE": 2.13, "ωB97M-V": 2.6}, "agreement": "The slab's 4 methods with dispersion span 0.54 eV, or 25% of r²SCAN+rVV10's value.", "zero_point_term_to_add_eV": {"r²SCAN+rVV10": 0.02}}, {"quantity": "largest rise", "definition": "Each method's own largest rise from one state to a later one, between the reactants and the products, among the states that it calculated. In r²SCAN+rVV10 it's from the path's start to the saddle.", "eV": {"r²SCAN+rVV10": 1.87, "CCSD(T) on a cluster": 2.27, "HSE06-D3(BJ)": 1.95, "rev-vdW-DF2": 1.66, "RPBE": 1.87, "ωB97M-V": 2.36}, "agreement": "The slab's 4 methods with dispersion span 0.70 eV, or 37% of r²SCAN+rVV10's value.", "zero_point_term_to_add_eV": {"r²SCAN+rVV10": -0.06}}, {"quantity": "adsorption energy", "definition": "The energy of the path's start less that of the reactants apart. It's negative where the gas binds, before it reacts. Only places near the reacting sites were searched.", "eV": {"r²SCAN+rVV10": -0.18, "CCSD(T) on a cluster": -0.24, "HSE06-D3(BJ)": -0.29, "rev-vdW-DF2": -0.18, "RPBE": 0.17, "ωB97M-V": -0.24}, "agreement": "The slab's 4 methods with dispersion agree on the sign, and span 0.11 eV, or 61% of r²SCAN+rVV10's value. RPBE, without dispersion, has the opposite sign to r²SCAN+rVV10.", "zero_point_term_to_add_eV": {"r²SCAN+rVV10": 0.03}}, {"quantity": "reaction energy", "definition": "The energy of the products apart less that of the reactants apart. It's negative where the step releases energy. The surface after was relaxed from this path's end, and may not be in its lowest form.", "eV": {"r²SCAN+rVV10": -0.49, "CCSD(T) on a cluster": -0.49, "HSE06-D3(BJ)": -0.6, "rev-vdW-DF2": -0.54, "RPBE": -0.27, "ωB97M-V": -0.44}, "agreement": "The slab's 4 methods with dispersion agree on the sign, and span 0.16 eV, or 33% of r²SCAN+rVV10's value. RPBE, without dispersion, has the same sign as r²SCAN+rVV10.", "zero_point_term_to_add_eV": {"r²SCAN+rVV10": -0.09}}, {"quantity": "reaction energy before anything leaves", "definition": "The energy of the path's end less that of the reactants apart.", "eV": {"r²SCAN+rVV10": -0.51, "CCSD(T) on a cluster": -0.53, "HSE06-D3(BJ)": -0.66, "rev-vdW-DF2": -0.58, "RPBE": -0.26, "ωB97M-V": -0.49}, "agreement": "The slab's 4 methods with dispersion agree on the sign, and span 0.17 eV, or 33% of r²SCAN+rVV10's value. RPBE, without dispersion, has the same sign as r²SCAN+rVV10.", "zero_point_term_to_add_eV": {"r²SCAN+rVV10": -0.05}}, {"quantity": "desorption energy of what leaves", "definition": "The energy of the products apart less that of the path's end. It includes the surface's relaxation afterwards, and no barrier to it was searched for.", "eV": {"r²SCAN+rVV10": 0.02, "CCSD(T) on a cluster": 0.04, "HSE06-D3(BJ)": 0.06, "rev-vdW-DF2": 0.04, "RPBE": -0.01, "ωB97M-V": 0.04}, "agreement": "The slab's 4 methods with dispersion agree on the sign, and span 0.04 eV.", "zero_point_term_to_add_eV": {"r²SCAN+rVV10": -0.04}}], "rate_constants": {"about": "log₁₀ of rates in s⁻¹ over one saddle at one site, by harmonic transition-state theory. Each takes its method's energies, and r²SCAN+rVV10's quantum vibrations of the atoms that the zero-point terms cover, with those under 50 cm⁻¹ raised to that. The spread is that of the methods with dispersion. It isn't the whole error, since tunnelling, other paths, anharmonic motion and the other atoms' entropy are left out. None is given where a barrier is too low for the theory, or from a molecule that the method binds by under 3kT. They haven't been checked against measurements, and aren't rates of growth or etching.", "tables": [{"of": "From the gas over the saddle. It's for a free site and an ideal gas at 1 Torr, and holds while adsorbed molecules mostly desorb again. None is given where they would mostly fill the site.", "rates": [{"celsius": 400, "log10_per_second": {"r²SCAN+rVV10": -9.8, "CCSD(T) on a cluster": -12.3, "HSE06-D3(BJ)": -9.6, "rev-vdW-DF2": -8.2, "RPBE": -11.2, "ωB97M-V": -13.0}, "spread_in_decades": 4.8}, {"celsius": 600, "log10_per_second": {"r²SCAN+rVV10": -6.7, "CCSD(T) on a cluster": -8.7, "HSE06-D3(BJ)": -6.6, "rev-vdW-DF2": -5.5, "RPBE": -7.8, "ωB97M-V": -9.2}, "spread_in_decades": 3.7}, {"celsius": 800, "log10_per_second": {"r²SCAN+rVV10": -4.8, "CCSD(T) on a cluster": -6.4, "HSE06-D3(BJ)": -4.7, "rev-vdW-DF2": -3.8, "RPBE": -5.7, "ωB97M-V": -6.8}, "spread_in_decades": 3.0}, {"celsius": 1000, "log10_per_second": {"r²SCAN+rVV10": -3.4, "CCSD(T) on a cluster": -4.8, "HSE06-D3(BJ)": -3.3, "rev-vdW-DF2": -2.6, "RPBE": -4.2, "ωB97M-V": -5.1}, "spread_in_decades": 2.5}]}, {"of": "From the path's start over the saddle. The molecule can desorb instead, so this doesn't rank gases by how readily they react.", "rates": [{"celsius": 400, "log10_per_second": {"r²SCAN+rVV10": null, "CCSD(T) on a cluster": -4.3, "HSE06-D3(BJ)": -1.9, "rev-vdW-DF2": null, "RPBE": null, "ωB97M-V": -4.9}}, {"celsius": 600, "log10_per_second": {"r²SCAN+rVV10": null, "CCSD(T) on a cluster": null, "HSE06-D3(BJ)": 1.4, "rev-vdW-DF2": null, "RPBE": null, "ωB97M-V": null}}]}]}, "states": {"about": "All of these are r²SCAN+rVV10's, unless a key names another method. An atom's number is its place in the cell, and a bonded neighbour is any atom within about 1.3 times the sum of the covalent radii, which at a saddle can be a mere contact. Energies count from the surface before the step, with any arriving gas far away. An imaginary wavenumber is from DFT's curvature along a direction that the optimiser's model gave, so its size is a lower limit. Stiff vibrations are the harmonic ones above 1300 cm⁻¹, of the atoms around the reacting bonds alone. Bader's charges are left out where their basins were doubtful, and on a slab with covalent bonds between like atoms, where their signs can mislead. Löwdin's are on another scale, and are too positive by the electrons that their orbitals miss, as their mean shows. A slab's gap and edges are those of the whole thin slab at its k-points, surface states and underside included, so they aren't the material's own. Those points omit Γ, so they can overstate even the slab's gap, and serve only to compare states. Where a molecule has no bound empty level, its LUMO is a state of its box. The dipole is the whole cell's, and is positive where its positive end is on top.", "in_order": [{"state": "the surface before the step", "is": "a minimum", "lengths_Å": {"Ge11–H159": 1.54}, "stiff_vibrations_per_cm": [2064, 2160], "bonded_neighbours_Å": {"Ge11": "H159 1.54, Si23 2.39, Si27 2.39, Si12 2.45", "H159": "Ge11 1.54"}, "loewdin_charges_e": {"Ge11": 0.03, "H159": -0.01, "mean of all atoms": 0.04}, "gap_eV": {"r²SCAN+rVV10": 1.98, "HSE06-D3(BJ)": 2.44}, "band_edges_from_the_vacuum_eV": {"r²SCAN+rVV10": {"highest_filled": -5.37, "lowest_empty": -3.39}, "HSE06-D3(BJ)": {"highest_filled": -5.62, "lowest_empty": -3.18}}, "dipole_e_Å": 0.21}, {"state": "the arriving gas", "is": "a molecule of AsH₃", "lengths_Å": {"As161–H162": 1.52}, "stiff_vibrations_per_cm": [2189, 2204, 2204], "bonded_neighbours_Å": {"As161": "H164 1.52, H163 1.52, H162 1.52", "H162": "As161 1.52"}, "loewdin_charges_e": {"As161": 0.09, "H162": 0.03, "mean of all atoms": 0.04}, "homo_lumo_gap_eV": {"r²SCAN+rVV10": 6.79, "HSE06-D3(BJ)": 6.85}}, {"state": "the path's start", "is": "a minimum", "energy_eV": -0.18, "lengths_Å": {"As161–Ge11": 4.34, "H162–H159": 2.96, "As161–H162": 1.52, "Ge11–H159": 1.53}, "stiff_vibrations_per_cm": [2070, 2160, 2167, 2192, 2199], "bonded_neighbours_Å": {"Ge11": "H159 1.53, Si23 2.39, Si27 2.40, Si12 2.44", "H159": "Ge11 1.53", "As161": "H164 1.52, H163 1.52, H162 1.52", "H162": "As161 1.52"}, "loewdin_charges_e": {"Ge11": 0.03, "H159": -0.01, "As161": 0.1, "H162": -0.01, "mean of all atoms": 0.04}, "gap_eV": {"r²SCAN+rVV10": 1.98, "HSE06-D3(BJ)": 2.44}, "dipole_e_Å": 0.22}, {"state": "the saddle", "is": "a saddle", "energy_eV": 1.69, "lengths_Å": {"As161–Ge11": 3.05, "H162–H159": 0.89, "As161–H162": 1.9, "Ge11–H159": 1.94}, "angles_deg": {"H162–As161–Ge11": 60, "H159–Ge11–As161": 51, "As161–H162–H159": 110, "Ge11–H159–H162": 138}, "imaginary_wavenumber_per_cm": 698, "stiff_vibrations_per_cm": [2020, 2161, 2192, 2218], "bonded_neighbours_Å": {"Ge11": "H159 1.94, Si27 2.40, Si23 2.42, Si12 2.45, As161 3.05", "H159": "H162 0.89, Ge11 1.94", "As161": "H163 1.52, H164 1.55, H162 1.90, Ge11 3.05", "H162": "H159 0.89, As161 1.90"}, "loewdin_charges_e": {"Ge11": 0.01, "H159": -0.01, "As161": 0.04, "H162": 0.07, "mean of all atoms": 0.04}, "gap_eV": {"r²SCAN+rVV10": 1.81, "HSE06-D3(BJ)": 2.26}, "dipole_e_Å": 0.14}, {"state": "the path's end", "is": "a minimum", "energy_eV": -0.51, "lengths_Å": {"As161–Ge11": 2.44, "H162–H159": 0.74, "As161–H162": 3.41, "Ge11–H159": 4.7}, "stiff_vibrations_per_cm": [2156, 2159, 2173, 4407], "bonded_neighbours_Å": {"Ge11": "Si23 2.40, Si27 2.40, Si12 2.45, As161 2.44", "H159": "H162 0.74", "As161": "H164 1.52, H163 1.52, Ge11 2.44", "H162": "H159 0.74"}, "loewdin_charges_e": {"Ge11": 0.01, "H159": 0.03, "As161": 0.04, "H162": 0.04, "mean of all atoms": 0.04}, "gap_eV": {"r²SCAN+rVV10": 1.98, "HSE06-D3(BJ)": 2.43}, "dipole_e_Å": 0.19}, {"state": "the surface after the step", "is": "a minimum", "lengths_Å": {"As161–Ge11": 2.44}, "stiff_vibrations_per_cm": [2154, 2159, 2173], "bonded_neighbours_Å": {"Ge11": "Si27 2.40, Si23 2.40, Si12 2.45, As161 2.44", "As161": "H164 1.52, H163 1.52, Ge11 2.44"}, "loewdin_charges_e": {"Ge11": 0.01, "As161": 0.04, "mean of all atoms": 0.04}, "gap_eV": {"r²SCAN+rVV10": 1.98, "HSE06-D3(BJ)": 2.43}, "band_edges_from_the_vacuum_eV": {"r²SCAN+rVV10": {"highest_filled": -5.38, "lowest_empty": -3.4}, "HSE06-D3(BJ)": {"highest_filled": -5.63, "lowest_empty": -3.2}}, "dipole_e_Å": 0.19}, {"state": "the leaving gas", "is": "a molecule of H₂", "lengths_Å": {"H162–H159": 0.74}, "stiff_vibrations_per_cm": [4427], "bonded_neighbours_Å": {"H159": "H162 0.74", "H162": "H159 0.74"}, "loewdin_charges_e": {"H159": 0.04, "H162": 0.04, "mean of all atoms": 0.04}, "homo_lumo_gap_eV": {"r²SCAN+rVV10": 10.91, "HSE06-D3(BJ)": 11.49}}]}, "structures": {"about": "Positions in Å of the reacting groups and the atoms that hold them, with the vacuum along +z. The slab is periodic in its plane, so two bonded atoms may be printed a cell apart. The minima and saddles are r²SCAN+rVV10's.", "the path's start": "Ge11 8.41 7.68 15.02; Si12 10.85 7.69 14.99; Si23 7.80 5.74 13.76; Si27 7.79 9.63 13.78; H159 7.87 7.67 16.46; As161 5.90 9.61 18.00; H162 5.72 9.71 16.49; H163 5.82 11.11 18.15; H164 4.41 9.46 18.22", "the saddle": "Ge11 8.42 7.71 15.03; Si12 10.87 7.68 15.00; Si23 7.79 5.75 13.76; Si27 7.78 9.64 13.75; H159 7.87 6.90 16.71; As161 7.94 9.02 17.74; H162 7.80 7.13 17.57; H163 6.53 8.87 17.22; H164 7.52 10.20 18.66", "the path's end": "Ge11 8.39 7.69 15.03; Si12 10.84 7.69 15.00; Si23 7.80 5.74 13.76; Si27 7.79 9.63 13.76; H159 10.45 5.18 18.43; As161 7.50 7.57 17.30; H162 9.81 5.47 18.67; H163 6.08 7.63 16.78; H164 7.55 9.08 17.47"}, "run_times": ["relaxations with the learned potential PET-MAD and D3(BJ) (160 atoms): 20 s on 8 vCPUs (Intel Xeon).", "search for the step's paths with the learned potential PET-MAD and D3(BJ) (164 atoms): 5,153 s on 16 vCPUs (AMD EPYC).", "r²SCAN+rVV10 relaxation in our DFT code, with the learned potential PET-MAD choosing the steps, 5 runs (160 to 164 atoms): 52 to 230 s each on 16 vCPUs (AMD EPYC).", "r²SCAN+rVV10 single point in our DFT code, with a search for lower electronic states, 8 runs (160 to 164 atoms): 107 to 260 s each on 16 vCPUs (AMD EPYC).", "r²SCAN+rVV10 relaxation of a molecule in our DFT code, with the learned potential PET-MAD choosing the steps, 2 runs (2 to 4 atoms): 14 to 24 s each on 8 vCPUs (AMD EPYC).", "r²SCAN+rVV10 single point of a molecule in our DFT code, with a search for lower electronic states, 2 runs (2 to 4 atoms): 15 to 17 s each on 8 vCPUs (AMD EPYC).", "r²SCAN+rVV10 search for saddles and their ends in our DFT code, with the learned potential PET-MAD choosing the steps (164 atoms): 2,806 s on 16 vCPUs (AMD EPYC).", "rev-vdW-DF2 single point of a molecule in our DFT code, with a search for lower electronic states, 2 runs (2 to 4 atoms): 11 to 21 s each on 8 vCPUs (AMD EPYC, Intel Xeon).", "RPBE single point of a molecule in our DFT code, with a search for lower electronic states, 2 runs (2 to 4 atoms): 7 to 8 s each on 8 vCPUs (AMD EPYC, Intel Xeon).", "HSE06-D3(BJ) single point of a molecule in our DFT code, with a search for lower electronic states, 2 runs (2 to 4 atoms): 12 to 18 s each on 8 vCPUs (AMD EPYC, Intel Xeon).", "ωB97M-V single point of a molecule in our DFT code, with a search for lower electronic states, 2 runs (2 to 4 atoms): 36 to 40 s each on 8 vCPUs (AMD EPYC).", "rev-vdW-DF2 single point in our DFT code, with a search for lower electronic states (160 atoms): 94 s on 16 vCPUs (AMD EPYC).", "RPBE single point in our DFT code, with a search for lower electronic states (160 atoms): 91 s on 16 vCPUs (AMD EPYC).", "HSE06-D3(BJ) single point in our DFT code, with a search for lower electronic states (160 atoms): 21 s on one H200.", "ωB97M-V single point in our DFT code, with a search for lower electronic states (160 atoms): 73 s on one H200.", "rev-vdW-DF2 single points on 4 structures in our DFT code, with a search for lower electronic states (164 atoms): 450 s on 16 vCPUs (AMD EPYC).", "RPBE single points on 4 structures in our DFT code, with a search for lower electronic states (164 atoms): 454 s on 16 vCPUs (AMD EPYC).", "HSE06-D3(BJ) single points on 4 structures in our DFT code, with a search for lower electronic states (164 atoms): 91 s on one H200.", "ωB97M-V single points on 4 structures in our DFT code, with a search for lower electronic states (164 atoms): 285 s on one H200.", "r²SCAN+rVV10 force constants by finite differences in our DFT code, 5 runs (160 to 164 atoms): 641 to 1,298 s each on 16 vCPUs (AMD EPYC).", "r²SCAN+rVV10 force constants by finite differences in our DFT code, 2 runs (2 to 4 atoms): 34 to 38 s each on 8 vCPUs (AMD EPYC).", "single points of a molecule or a capped cluster in HSE06-D3(BJ), ωB97M-V, r²SCAN+rVV10, in a triple-zeta basis, in our DFT code, 7 runs (2 to 18 atoms): 3 to 12 s each on 8 vCPUs (AMD EPYC, Intel Xeon).", "CCSD(T) of a molecule or a capped cluster in a triple-zeta basis, with MP2 in a quadruple-zeta one, in our DFT code, 3 runs (2 to 14 atoms): 4 to 48 s each on 8 vCPUs (AMD EPYC).", "CCSD(T) of a molecule or a capped cluster in a triple-zeta basis, with MP2 in a quadruple-zeta one, in our DFT code, 4 runs (16 to 18 atoms): 54 to 97 s each on 16 vCPUs (AMD EPYC)."]}